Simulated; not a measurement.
{"formula": "BaFeN2", "space_group": "C2/c", "property": "magnetic moments under pressure", "method": {"name": "r²SCAN, from cells of slightly less and more volume with the shape and atoms relaxed, at 0 K", "program": "our DFT code", "known_error": "In our tests of r²SCAN on three strongly magnetic metals, the net moment's fall with pressure was within 12% of the measured one in two of them, but three times too small in YFe₂, and in 29 crystals whose d ln m/d ln V was 1 or more, another meta-GGA found no magnetic order in half, and typically differed by a factor of two in the rest."}, "notes": ["The remaining notes are on the crystal's structure and ground state.", "r²SCAN can give a metal moments that are too large, or that the real one lacks, and can choose the wrong order."], "caution": "The crystal's structure or ground state is in some doubt; see the notes after the results.", "structure": {"cell": {"a": 6.168, "b": 9.686, "c": 4.656, "beta": 109.96}, "sites": [["Ba", "4e", 0, 0.1497, 0.25], ["Fe", "4e", 0, 0.5069, 0.25], ["N", "8f", 0.1937, 0.4127, 0.1003]], "relaxed_in": "r²SCAN", "starting_structure": "a calculated one from the Alexandria database"}, "values": {"log_moment_slope_with_log_volume": 1.08, "hydrostatic_bulk_modulus_GPa": 67.8}, "ground_state": {"method": "r²SCAN", "program": "our DFT code", "energy_above_hull_meV_per_atom": 43, "magnetic_order": "antiferromagnetic"}, "repeats": [{"of": "a calculation under pressure", "report": ["This is VASP's calculation of the response to pressure, in r²SCAN, after the crystal was relaxed again.", "Under pressure: with 2% less and more volume (steps of 0.02 in ln V), and the shape and atoms relaxed, in the same magnetic order, the pressure changes by +1.42 and −1.27 GPa, which is a bulk modulus of 67.3 GPa.", "The integral of the spin density's size, which is 0.66 μB per atom, changes by −2.19% when squeezed and by +2.14% when stretched, so d ln m/d ln V is 1.08.", "To allow for noise, this repeat takes a kink 1.5 times as large as a first run would. It may leave a strained cell's shape less fully relaxed."], "run_times": {"this_calculation": ["The learned potential PET-OMat, finite-difference Hessian to precondition DFT's relaxation, 4 runs (16 atoms): 8 to 14 s each on 4 vCPUs, summing to 40 s."]}}], "notes_on_the_results": {"notes": ["With 2% less and more volume (steps of 0.02 in ln V), and the shape and atoms relaxed, in the same magnetic order, the pressure changes by +1.44 and −1.27 GPa, which is a bulk modulus of 67.8 GPa. Each 1% of volume changes a by 0.21%, b by 0.43% and c by 0.29%, and the angles too.", "The integral of the spin density's size, which is 0.66 μB per atom, changes by −2.19% when squeezed and by +2.14% when stretched, so d ln m/d ln V is 1.08.", "The remaining notes are on the crystal's structure and ground state.", "The crystal lies 43 meV per atom above another structure of this formula, one built by analogy with a form of BaMnN₂, in space group Cmce.", "Without a U, r²SCAN may turn an insulating nitride with moments into a metal: in our tests HSE06 opened a gap of over 0.3 eV in 12 of 40 such metals."]}, "run_times": {"this_property": ["Our DFT code, r²SCAN relaxation in a fixed cell, 7 runs (16 atoms, 400 k-points, spin-polarised): from 43 s (3 steps) to 82 s (4 steps) on 16 vCPUs (Intel Xeon), summing to 6.8 min."]}}